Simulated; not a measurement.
{"material": "amorphous SiO₂/largely crystalline HfO₂ with an oxide layer of 75% Rb and 25% U", "family": "dipole layers between amorphous silica and largely crystalline hafnia", "design": {"dopant": "Rb", "codopant": "U", "share": 25}, "added_cations_1e14_per_cm2": {"Rb": 5.44, "U": 1.81}, "method": "Learned potentials made this structure. NEP89 quenched the two films, and PET-MAD relaxed them, and then, with every mass set to 25 u, melted the middle of the stack at 5000 K, held it at 3200 K for 4.5 ps, cooled it to 1400 K in 9 ps and then to 100 K, and relaxed it. r²SCAN at 500 eV (PAW, Γ point, dipole correction) then relaxed it for up to 12 steps, towards 0.12 eV/Å. Atoms tagged 0 stayed where the potentials put them, and those tagged 2 moved as one body. The undoped stacks' and crystalline oxides' values were calculated beforehand in the DFT code, with the same PAW files. A threshold shift is the vacuum step of a blank, which is the same stack with a layer of HfO₂, less this stack's.", "check_against_measurements": "This method missed its check: for six elements, differences between mean shifts were 0.32 V off, where 0.25 was allowed and predicting no change gives 0.44. That supports a large change's direction, and not its size. The other quantities are unchecked. No measured shift was compared for Rb. No measured shift was compared for U.", "limits": "There is no silicon channel, gate metal or fixed charge, and the layer was put at the interface by hand. The potentials have no explicit long-range electrostatics. PET-MAD's energies favour large dipoles more than r²SCAN's do, so it probably exaggerates differences between layers. The slab's free faces can set its gap. The melt's height is fixed by an assumed volume for each oxide, which the added thickness mostly repeats.", "note": "This is one small glass. Its step scatters from glass to glass by 0.6 to 1.2 V, depending on the layer, so only the mean of many is a prediction. A state's shares are as the DFT code divides it among the atoms, and another division would give other shares.", "zero_of_the_shifts": "The blank only adds HfO₂ to HfO₂, which should shift nothing, yet its vacuum step lies 0.26 ± 0.05 V from that of the stack with no layer, for an unknown cause. So the zero of these shifts is unsure by about that much, and those from the blank were mostly more negative than the measured ones.", "threshold_shift_of_all_cells_V": {"mean": -1.321, "standard_error": 0.109, "cells": 113, "mean_from_the_stack_with_no_layer": -1.048}, "r2SCAN": {"vacuum_step_hafnia_less_silica_eV": -1.591, "slab_gap_eV": 1.033, "highest_filled_state_shares": {"O": 0.94, "Si": 0.04, "Hf": 0.0, "U": 0.0, "Rb": 0.02}, "lowest_empty_state_shares": {"O": 0.1, "Si": 0.0, "Hf": 0.0, "U": 0.9, "Rb": 0.0}, "threshold_shift_V": 0.565, "largest_force_left_eV_per_angstrom": 0.115, "dopants": {"Rb": {"effective_coordination_number": 4.9, "oxygen_bond_angstrom": 2.904, "share_of_its_oxygens_on_Si": 0.58, "share_of_its_oxygens_on_Hf": 0.46}, "U": {"effective_coordination_number": 3.46, "oxygen_bond_angstrom": 1.942, "share_of_its_oxygens_on_Si": 0.33, "share_of_its_oxygens_on_Hf": 0.44}}, "Si_O_Si_bridges": 42, "oxygens_on_one_Si": 12, "O_O_bonds": 0}, "structure_from_the_learned_potentials": {"cell_angstrom": [10.5, 10.5, 30.0], "elements": "O Si O Si O O O O O O Si O Si O O O O Si O Si O O O Si O O Si O O O O Si Si Si O O Si O Si O O O O O O O Si Si Si O Si O Si Si O Si O O O O Si O Si Si O O O O O O Si O O Hf O O O O O O O Hf O O Hf O O Hf Hf Hf Hf O O O O O Hf O O O O O Hf O Hf Hf Hf O Hf O Hf Hf O O O Hf O Hf Hf O O O O Hf O O O O O O Hf O O Hf O O Hf O O Hf Hf O O O U U Rb O O O O Rb O Rb O O O Rb O Rb Rb", "tags": "10001100010110110101101110011001111100011100111000100111100001000000010011211212221112221112221121211221212112211211211221221222211222112112221111111111111111111", "positions_angstrom": [[9.965, 6.017, 10.784], [8.499, 0.38, 6.576], [6.005, 5.307, 8.168], [9.253, 5.872, 7.111], [8.938, 2.636, 10.87], [6.91, 4.059, 10.132], [2.183, 1.842, 8.357], [8.112, 10.235, 8.019], [0.698, 2.908, 6.436], [6.194, 9.109, 9.574], [9.8, 2.844, 7.284], [8.095, 4.857, 12.354], [1.029, 1.976, 9.499], [5.594, 0.103, 7.55], [0.037, 4.79, 13.236], [8.704, 0.02, 11.18], [1.512, 9.627, 8.025], [6.401, 8.105, 10.825], [10.091, 1.973, 8.62], [9.272, 7.232, 9.937], [4.32, 3.851, 9.837], [7.318, 10.379, 5.564], [6.815, 1.123, 9.77], [3.048, 4.146, 10.854], [6.666, 8.877, 12.218], [7.854, 5.862, 6.279], [1.434, 7.113, 6.262], [0.013, 9.651, 12.602], [2.858, 8.301, 9.978], [1.994, 0.681, 5.996], [9.397, 4.352, 7.65], [2.281, 7.674, 17.565], [10.277, 9.98, 11.04], [9.767, 8.206, 17.501], [9.296, 7.13, 13.049], [5.13, 7.097, 10.82], [5.011, 2.874, 6.361], [5.503, 6.865, 6.061], [4.252, 7.87, 6.069], [7.782, 7.302, 10.547], [3.281, 7.612, 12.57], [0.761, 0.663, 10.488], [9.069, 6.907, 8.374], [4.816, 9.271, 5.353], [10.12, 8.626, 10.146], [2.79, 5.759, 10.622], [7.724, 3.606, 11.428], [2.5, 8.381, 8.417], [2.096, 2.129, 6.752], [8.59, 2.023, 6.554], [3.461, 7.19, 11.065], [5.71, 4.23, 5.78], [5.738, 3.947, 9.044], [9.598, 5.651, 12.335], [3.326, 3.824, 12.372], [7.856, 1.365, 10.978], [8.919, 9.141, 16.489], [1.685, 7.072, 7.881], [0.053, 6.23, 6.143], [9.991, 10.393, 6.27], [1.025, 9.971, 6.495], [6.979, 2.26, 12.097], [6.66, 10.376, 8.732], [6.28, 5.552, 6.567], [3.852, 8.416, 7.536], [5.303, 1.534, 5.479], [3.381, 3.003, 6.327], [5.571, 2.79, 7.906], [1.128, 8.597, 5.667], [1.647, 3.219, 10.378], [5.718, 0.02, 5.926], [2.946, 6.941, 5.576], [1.165, 10.414, 20.887], [10.038, 7.851, 20.728], [6.432, 9.136, 22.827], [10.233, 6.296, 19.526], [0.747, 7.729, 16.911], [6.429, 3.889, 22.829], [5.622, 9.589, 16.171], [8.182, 3.563, 24.64], [8.181, 8.814, 24.64], [4.679, 5.003, 23.122], [8.16, 0.155, 14.091], [3.142, 4.063, 18.885], [9.52, 3.002, 20.7], [9.93, 9.137, 22.824], [1.188, 1.12, 24.587], [8.18, 10.252, 23.114], [4.558, 10.315, 17.644], [4.788, 5.598, 17.53], [8.173, 5.612, 19.303], [9.933, 1.162, 22.633], [4.682, 1.12, 24.586], [2.928, 3.89, 22.829], [8.235, 1.843, 19.993], [5.846, 1.003, 18.487], [4.682, 10.251, 23.115], [6.317, 8.727, 18.538], [1.178, 3.561, 24.647], [4.617, 7.478, 20.183], [7.359, 7.9, 14.639], [6.431, 6.413, 22.637], [2.93, 7.667, 24.219], [4.332, 4.021, 16.484], [2.93, 2.414, 24.214], [3.24, 3.178, 20.702], [9.931, 2.416, 24.215], [0.899, 2.604, 19.959], [2.999, 2.772, 17.262], [1.176, 8.814, 24.641], [1.18, 5.001, 23.122], [0.966, 4.671, 18.901], [8.314, 4.589, 21.05], [2.933, 1.167, 22.627], [7.81, 9.972, 21.0], [2.984, 6.574, 20.625], [4.676, 3.561, 24.643], [6.946, 8.179, 16.654], [6.322, 8.473, 20.535], [9.934, 3.886, 22.828], [8.173, 1.124, 24.584], [1.427, 7.821, 21.011], [1.187, 6.373, 24.591], [1.179, 10.253, 23.114], [1.306, 3.828, 17.058], [2.935, 6.417, 22.635], [2.929, 9.141, 22.832], [9.93, 6.412, 22.637], [8.182, 6.372, 24.592], [1.504, 4.859, 20.94], [6.364, 1.108, 20.426], [6.429, 1.163, 22.628], [4.682, 8.81, 24.64], [6.431, 7.664, 24.219], [8.002, 7.269, 20.457], [10.113, 8.994, 18.926], [9.931, 7.669, 24.216], [6.357, 5.187, 18.685], [9.496, 4.01, 18.833], [6.428, 2.415, 24.212], [8.182, 5.002, 23.12], [4.681, 6.37, 24.596], [3.02, 1.438, 18.988], [6.07, 6.423, 16.344], [1.176, 0.376, 19.092], [8.567, 8.973, 13.505], [8.129, 1.348, 16.995], [3.458, 7.077, 16.662], [2.693, 9.165, 18.141], [4.225, 4.942, 21.059], [3.635, 1.062, 16.419], [5.454, 5.655, 13.468], [8.657, 6.972, 17.609], [1.156, 2.27, 13.083], [2.197, 6.466, 18.692], [0.797, 0.946, 17.414], [4.982, 2.453, 20.805], [4.442, 9.918, 13.641], [5.071, 10.096, 20.931], [2.231, 5.847, 14.288], [9.091, 5.052, 15.579]]}, "structure_after_r2SCAN": {"cell_angstrom": [10.5, 10.5, 30.0], "elements": "O Si O Si O O O O O O Si O Si O O O O Si O Si O O O Si O O Si O O O O Si Si Si O O Si O Si O O O O O O O Si Si Si O Si O Si Si O Si O O O O Si O Si Si O O O O O O Si O O Hf O O O O O O O Hf O O Hf O O Hf Hf Hf Hf O O O O O Hf O O O O O Hf O Hf Hf Hf O Hf O Hf Hf O O O Hf O Hf Hf O O O O Hf O O O O O O Hf O O Hf O O Hf O O Hf Hf O O O U U Rb O O O O Rb O Rb O O O Rb O Rb Rb", "tags": "10001100010110110101101110011001111100011100111000100111100001000000010011211212221112221112221121211221212112211211211221221222211222112112221111111111111111111", "positions_angstrom": [[9.938, 6.012, 10.818], [8.499, 0.38, 6.576], [6.005, 5.307, 8.168], [9.253, 5.872, 7.111], [8.915, 2.605, 10.849], [6.9, 4.057, 10.141], [2.183, 1.842, 8.357], [8.112, 10.235, 8.019], [0.698, 2.908, 6.436], [6.199, 9.085, 9.54], [9.8, 2.844, 7.284], [8.073, 4.809, 12.367], [1.02, 1.94, 9.499], [5.594, 0.103, 7.55], [0.014, 4.724, 13.211], [8.644, -0.003, 11.187], [1.512, 9.627, 8.025], [6.376, 8.076, 10.781], [10.091, 1.973, 8.62], [9.252, 7.216, 9.946], [4.319, 3.848, 9.833], [7.318, 10.379, 5.564], [6.769, 1.114, 9.782], [3.03, 4.118, 10.833], [6.627, 8.852, 12.178], [7.854, 5.862, 6.279], [1.434, 7.113, 6.262], [-0.139, 9.608, 12.669], [2.841, 8.293, 9.978], [1.994, 0.681, 5.996], [9.397, 4.352, 7.65], [1.782, 7.156, 17.599], [10.213, 9.956, 11.094], [9.302, 7.677, 17.472], [9.209, 7.04, 13.142], [5.106, 7.07, 10.761], [5.011, 2.874, 6.361], [5.503, 6.865, 6.061], [4.252, 7.87, 6.069], [7.758, 7.262, 10.55], [3.279, 7.583, 12.54], [0.714, 0.636, 10.518], [9.069, 6.907, 8.374], [4.816, 9.271, 5.353], [10.086, 8.609, 10.18], [2.766, 5.733, 10.608], [7.715, 3.576, 11.419], [2.5, 8.381, 8.417], [2.096, 2.129, 6.752], [8.59, 2.023, 6.554], [3.447, 7.166, 11.034], [5.71, 4.23, 5.78], [5.738, 3.947, 9.044], [9.56, 5.614, 12.356], [3.31, 3.787, 12.351], [7.823, 1.343, 10.977], [8.507, 8.698, 16.493], [1.685, 7.072, 7.881], [0.053, 6.23, 6.143], [9.991, 10.393, 6.27], [1.025, 9.971, 6.495], [6.976, 2.243, 12.111], [6.66, 10.376, 8.732], [6.28, 5.552, 6.567], [3.852, 8.416, 7.536], [5.303, 1.534, 5.479], [3.381, 3.003, 6.327], [5.571, 2.79, 7.906], [1.128, 8.597, 5.667], [1.638, 3.187, 10.376], [5.718, 0.02, 5.926], [2.946, 6.941, 5.576], [0.649, 9.718, 20.873], [9.531, 7.264, 20.718], [5.885, 8.457, 22.798], [9.721, 5.71, 19.472], [0.284, 7.215, 16.879], [5.883, 3.21, 22.799], [5.144, 9.124, 16.155], [7.636, 2.884, 24.61], [7.635, 8.135, 24.611], [4.133, 4.324, 23.093], [7.902, -0.004, 14.2], [2.498, 3.429, 18.936], [8.984, 2.386, 20.69], [9.384, 8.458, 22.795], [0.642, 0.442, 24.558], [7.634, 9.573, 23.085], [4.003, 9.82, 17.591], [4.43, 5.248, 17.426], [7.712, 5.03, 19.268], [9.387, 0.484, 22.604], [4.136, 0.442, 24.557], [2.382, 3.211, 22.8], [7.691, 1.221, 20.024], [5.329, 0.413, 18.476], [4.136, 9.572, 23.086], [5.864, 8.082, 18.475], [0.632, 2.882, 24.618], [4.112, 6.762, 20.022], [7.045, 7.749, 14.536], [5.884, 5.734, 22.608], [2.384, 6.988, 24.19], [3.798, 3.647, 16.515], [2.384, 1.735, 24.185], [2.671, 2.488, 20.711], [9.385, 1.738, 24.186], [0.347, 1.866, 19.991], [2.513, 2.327, 17.236], [0.63, 8.135, 24.612], [0.634, 4.322, 23.092], [0.437, 4.1, 18.878], [7.776, 3.978, 21.008], [2.387, 0.488, 22.598], [7.269, 9.315, 20.962], [2.484, 5.897, 20.587], [4.13, 2.882, 24.614], [6.527, 7.757, 16.563], [5.802, 7.814, 20.452], [9.388, 3.207, 22.799], [7.627, 0.445, 24.555], [0.901, 7.115, 21.023], [0.64, 5.694, 24.562], [0.633, 9.574, 23.084], [0.784, 3.289, 17.004], [2.389, 5.738, 22.605], [2.383, 8.462, 22.803], [9.384, 5.734, 22.608], [7.636, 5.694, 24.563], [0.923, 4.188, 20.917], [5.824, 0.463, 20.426], [5.883, 0.484, 22.599], [4.136, 8.132, 24.611], [5.885, 6.986, 24.19], [7.505, 6.642, 20.46], [9.633, 8.408, 18.926], [9.385, 6.99, 24.187], [5.936, 4.65, 18.544], [8.994, 3.38, 18.822], [5.882, 1.737, 24.183], [7.636, 4.324, 23.09], [4.135, 5.691, 24.567], [2.513, 0.835, 18.942], [5.65, 6.011, 16.148], [0.67, -0.212, 19.102], [8.381, 8.846, 13.577], [7.696, 0.938, 17.082], [3.039, 6.696, 16.724], [2.152, 8.647, 18.197], [3.672, 4.266, 21.04], [3.16, 0.618, 16.378], [5.415, 5.56, 13.294], [8.19, 6.46, 17.534], [1.151, 2.242, 13.048], [1.665, 5.891, 18.653], [0.245, 0.359, 17.436], [4.413, 1.773, 20.824], [4.345, 9.882, 13.591], [4.543, 9.41, 20.883], [2.198, 5.824, 14.171], [9.001, 4.525, 15.505]]}, "run_times": ["melt and quench of 2 cells with the learned potential PET-MAD, 64 runs (161 atoms): 2,244 to 7,553 s each on 4 vCPUs (AMD EPYC, Intel Xeon).", "r²SCAN relaxation, 122 runs (161 atoms): 326 to 2,683 s each on 16 vCPUs (AMD EPYC, Intel Xeon).", "HSE06 single point, 2 runs (161 atoms): 611 to 837 s each on 16 vCPUs (AMD EPYC)."]}